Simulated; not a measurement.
{"material": "amorphous As₄₉Te₅₁", "nominal_atomic_percent": {"As": 49.0, "Te": 51.0}, "how_its_cells_were_made": "A learned potential (a NEP) cooled 6 melts of about 100 atoms (starting temperature 1200 K) at 0.7 K/ps, under 0.3 GPa, and another, PET-MAD, annealed them. VASP, in r²SCAN+rVV10 without spin, then relaxed each glass's atoms and volume at 0 K. The melts were cooled under a load, which was chosen to bring six trial glasses near their measured densities. So fast a quench leaves more disorder than a real glass has, and the composition may really crystallise or unmix.", "cell": "Number 6 of 6. One cell's values scatter about the glass's.", "atoms_in_the_cell": {"As": 50, "Te": 52}, "structure": {"method": "A learned potential's quench, last relaxed in r²SCAN+rVV10 by our DFT code.", "cubic_cell_side_angstrom": 14.727, "positions_angstrom": {"As": [[10.12, 6.67, 6.39], [9.07, 10.32, 3.51], [7.78, 1.83, 10.81], [5.18, 13.79, 7.86], [10.57, 1.51, 13.58], [9.94, 12.1, 14.06], [6.09, 11.84, 6.61], [9.4, 14.71, 11.08], [12.08, 2.39, 9.52], [9.17, 2.64, 6.19], [2.57, 4.83, 6.01], [2.04, 13.94, 10.8], [5.68, 7.15, 8.98], [1.92, 5.57, 12.47], [2.08, 6.44, 8.8], [4.76, 8.53, 7.08], [6.58, 13.09, 12.59], [14.34, 1.01, 12.77], [2.32, 2.73, 7.45], [4.68, 2.26, 6.92], [5.26, 9.96, 3.2], [5.49, 10.39, 8.52], [13.31, 13.05, 10.32], [11.74, 3.97, 4.0], [11.1, 2.49, 1.07], [9.66, 5.2, 3.56], [3.67, 5.48, 1.99], [7.87, 3.59, 4.32], [9.35, 9.34, 11.95], [7.97, 0.48, 6.58], [8.62, 2.96, 12.89], [12.05, 8.17, 5.75], [4.23, 0.1, 5.83], [13.75, 6.32, 6.11], [4.56, 3.77, 4.98], [2.33, 9.05, 0.76], [11.8, 4.78, 6.33], [10.06, 11.71, 11.58], [10.95, 1.72, 4.76], [14.6, 0.45, 10.29], [1.58, 0.03, 3.7], [0.64, 11.86, 11.07], [14.53, 5.98, 13.71], [8.02, 12.72, 10.63], [10.0, 4.67, 11.79], [1.76, 7.58, 11.0], [2.82, 2.03, 2.83], [10.0, 4.01, 9.37], [3.48, 7.0, 0.02], [6.44, 5.33, 5.47]], "Te": [[3.18, 2.84, 9.92], [11.58, 9.06, 13.35], [13.23, 2.34, 7.1], [0.71, 7.64, 3.32], [7.92, 6.32, 12.2], [5.61, 0.59, 11.67], [0.79, 3.65, 11.03], [0.05, 8.51, 14.27], [7.16, 8.92, 4.7], [9.52, 1.0, 2.55], [0.17, 12.17, 13.67], [4.86, 0.14, 1.41], [3.4, 10.43, 13.4], [0.29, 10.1, 4.61], [0.98, 3.43, 4.41], [1.33, 2.39, 0.58], [11.62, 9.87, 8.94], [4.3, 3.7, 13.89], [2.16, 8.72, 7.55], [2.61, 14.08, 14.43], [14.05, 0.54, 2.49], [6.35, 5.64, 1.86], [12.65, 13.9, 13.73], [9.8, 8.63, 1.54], [3.93, 11.28, 5.17], [7.66, 8.93, 8.82], [2.46, 12.76, 2.17], [5.85, 8.04, 0.48], [3.47, 7.25, 3.97], [6.43, 0.37, 4.44], [8.29, 14.1, 14.34], [9.55, 11.68, 7.53], [7.17, 11.74, 2.37], [14.12, 6.31, 8.71], [6.25, 2.51, 0.76], [13.67, 12.54, 7.73], [13.26, 9.33, 11.1], [10.64, 0.24, 8.8], [12.62, 3.03, 12.77], [5.78, 4.67, 11.66], [9.57, 13.42, 5.44], [13.2, 10.96, 2.67], [12.1, 7.46, 3.19], [2.75, 12.86, 8.5], [4.19, 8.47, 11.57], [6.74, 4.94, 8.06], [10.64, 6.58, 8.99], [0.39, 0.12, 7.18], [12.82, 13.29, 4.03], [9.8, 4.79, 0.95], [8.07, 10.19, 14.21], [0.35, 4.96, 1.39]]}}, "density": {"method": "The volume that VASP's r²SCAN+rVV10 gave after the learned potential's quench.", "known_error": "It was about 4% under the measured density in 32 chalcogenide glasses and films.", "g_per_cm3": 5.4}, "thermal_conductivity": {"method": "Calculated by the harmonic theory of Allen and Feldman, in r²SCAN+rVV10 without spin, by our plane-wave PAW DFT code. That relaxed the cell's atoms again at its volume, to 0.003 eV/Å, and found its force constants by perturbation theory, at 300 eV and Γ. They were interpolated to 4×4×4 wavevectors. The long-ranged forces of the Born charges are left out in this cell, where the filled and empty levels at that k-point, which may be a defect's, lie within 0.5 eV, and the levels there are smeared by 0.05 eV. A mode's diffusivity sums its couplings to the others by the heat flux, and we gave that sum's delta function a Gaussian's standard deviation of 0.31 meV, which is four spacings of the lower half of the modes. The modes have Bose–Einstein statistics, and the structure is frozen at every temperature. Anharmonicity, the long free paths of sound waves, any electrons' heat and a film's interfaces are left out.", "known_error": "It usually reads low, and it failed its check on changes. For about 35 chalcogenide glasses and films at room temperature, it gave a median of about 0.75 of the measured value, and 0.6 to 1.15 for eight in ten. Most bulk selenides read about 0.7, as did Ge₂Sb₂Te₅, the best-measured film, while one laboratory's films and two Te-rich glasses mostly read high. It followed the changes among bulk Ge–Ga–Se glasses, but among like tellurides it did worse than assuming none. Other temperatures are unchecked, and many such glasses soften or crystallise below 600 K.", "at_300_k_w_per_m_k": 0.138, "along_x_y_and_z_at_300_k_w_per_m_k": [0.135, 0.133, 0.146], "by_temperature_w_per_m_k": {"100 K": 0.13, "150 K": 0.135, "200 K": 0.136, "250 K": 0.137, "300 K": 0.138, "400 K": 0.138, "500 K": 0.139, "600 K": 0.139}}, "run_times": ["r²SCAN+rVV10 relaxation, perturbation theory and Allen–Feldman sums in our DFT code (102 atoms): 1,984 s on 16 vCPUs (AMD EPYC)."]}